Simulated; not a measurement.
{"material": "amorphous Ho₀.₇Si₀.₃O₁.₆₅ on 4H-SiC", "family": "amorphous insulators on GaN and silicon carbide", "design": {"channel": "4H-SiC", "host": "Ho", "guest": "Si", "share": 0.3, "nitrogen": 0}, "what": "one periodic stack of amorphous Ho₀.₇Si₀.₃O₁.₆₅ and 4H-SiC(0001), with two interfaces", "formula": "Ho26C120H24O73Si131", "method": "Quenched from the melt with the learned potential PET-MAD, and partly relaxed in r²SCAN (our DFT code) with the channel's inner planes held. The barriers use this stack's line-up, HSE06 edges for the channel, and dielectric-dependent PBE0 edges for the vibrating glass. The channel is two mirrored halves, whose backs are capped with hydrogen and face each other across a gap.", "check_against_measurements": {"summary": "Barriers for holes were compared with 18 photoemission values from three groups, mostly of simple oxides on GaN. A change of insulator within one group's values was 0.63 eV off, against 1.03 eV for predicting no change, but among the metal oxides alone it was hardly better than predicting no change. Barriers for electrons failed the same check (1.6 eV off, no better than no change), and oxynitrides, the interface's own dipole and the other properties are unchecked.", "properties": {"barrier for holes": {"bar": "missed, with an error in a change of 0.63 eV, where 0.5 was allowed and predicting no change gives 1.03", "least_change_taken_as_resolved": "0.65 eV"}}, "failed": {"barrier for electrons": "an error in a change of 1.63 eV, against a bar of 0.50 and 1.60 for predicting no change"}}, "known_limit": "Against 12 measured cases on GaN and SiC, ten of this method's conduction edges were within about 0.8 eV, as often high as low. MgO's was about 3 eV too low, and that of an oxide of Al and Ti 1.5 eV too high. So a change in the barrier for electrons between insulators was no better than predicting none. Where our DFT code holds a lanthanide's 4f shell in the core, it uses pslibrary's PAW files with an added f projector. That projector was set by agreement with VASP, so a repeat in VASP isn't wholly independent.", "caveats": ["The learned potential treated Ho as Y. DFT has Ho with its 4f shell in the core, so the edges leave out any 4f levels.", "By our own rule, a cell is partly crystallised if its cations' strongest Bragg peak is over half a perfect crystal's. Glassy ones have 0.15 to 0.4 of it, and some lie between.", "The hybrid's gaps of these glasses can miss those of real films by about 2 eV either way. Silica's is 9.9 eV against a measured 8.9 (Afanas'ev and Stesmans, 2000), and MgO's barriers on GaN are 2.3 eV for holes and 0.1 for electrons, against a measured 1.2 and 2.8 (Supardan and colleagues, 2019)."], "quench_ps": 13.8, "partly_crystallised": false, "strongest_bragg_peak_of_the_cations": 0.356, "barriers_ev": {"electrons": 0.679, "holes": 2.549}, "r2scan_gap_at_one_k_point_ev": 2.211, "largest_force_left_ev_angstrom": 0.133, "structure_from_learned_potential": {"lattice_angstrom": [[9.228, 5.328, 0.0], [-9.228, 5.328, 0.0], [0.0, 0.0, 45.075]], "sites_fractional": [["Si", 0.9989, 0.5042, 0.6071], ["Si", 0.1708, 0.8351, 0.6072], ["Si", 0.9968, 0.9972, 0.6081], ["Si", 0.1652, 0.3316, 0.6086], ["Si", 0.333, 0.666, 0.6067], ["Si", 0.3304, 0.1651, 0.6091], ["Si", 0.4962, 0.4959, 0.6079], ["Si", 0.6651, 0.833, 0.6092], ["Si", 0.5031, 0.0033, 0.6069], ["Si", 0.6662, 0.3329, 0.61], ["Si", 0.8323, 0.6676, 0.6093], ["Si", 0.8347, 0.1683, 0.6092], ["C", 0.1669, 0.6674, 0.5933], ["C", 0.335, 0.0022, 0.5939], ["C", 0.1651, 0.1656, 0.5944], ["C", 0.3309, 0.4977, 0.594], ["C", 0.5007, 0.834, 0.5941], ["C", 0.4992, 0.33, 0.595], ["C", 0.6657, 0.6668, 0.595], ["C", 0.831, 0.9999, 0.5948], ["C", 0.6702, 0.1703, 0.5944], ["C", 0.8299, 0.5003, 0.5948], ["C", 0.0001, 0.8317, 0.5945], ["C", 0.9999, 0.3351, 0.5949], ["Si", 0.1666, 0.6667, 0.5517], ["Si", 0.3335, 0.0007, 0.5521], ["Si", 0.1666, 0.1666, 0.5524], ["Si", 0.3326, 0.4992, 0.5521], ["Si", 0.5005, 0.8334, 0.5521], ["Si", 0.5, 0.3323, 0.5527], ["Si", 0.6668, 0.667, 0.5527], ["Si", 0.8326, 1.0, 0.5526], ["Si", 0.6677, 0.1679, 0.5524], ["Si", 0.832, 0.4998, 0.5525], ["Si", 0.9997, 0.8328, 0.5524], ["Si", 0.9999, 0.3333, 0.5525], ["C", 0.1667, 0.5, 0.5383], ["C", 0.3333, 0.8333, 0.5383], ["C", 0.1667, 1.0, 0.5383], ["C", 0.3333, 0.3333, 0.5383], ["C", 0.5, 0.6667, 0.5383], ["C", 0.5, 0.1667, 0.5383], ["C", 0.6667, 0.5, 0.5383], ["C", 0.8333, 0.8333, 0.5383], ["C", 0.6667, 1.0, 0.5383], ["C", 0.8333, 0.3333, 0.5383], ["C", 0.0, 0.6667, 0.5383], ["C", 0.0, 0.1667, 0.5383], ["Si", 0.1667, 0.5, 0.4963], ["Si", 0.3333, 0.8333, 0.4963], ["Si", 0.1667, 1.0, 0.4963], ["Si", 0.3333, 0.3333, 0.4963], ["Si", 0.5, 0.6667, 0.4963], ["Si", 0.5, 0.1667, 0.4963], ["Si", 0.6667, 0.5, 0.4963], ["Si", 0.8333, 0.8333, 0.4963], ["Si", 0.6667, 1.0, 0.4963], ["Si", 0.8333, 0.3333, 0.4963], ["Si", 0.0, 0.6667, 0.4963], ["Si", 0.0, 0.1667, 0.4963], ["C", 0.1667, 0.6667, 0.4823], ["C", 0.3333, 0.0, 0.4823], ["C", 0.1667, 0.1667, 0.4823], ["C", 0.3333, 0.5, 0.4823], ["C", 0.5, 0.8333, 0.4823], ["C", 0.5, 0.3333, 0.4823], ["C", 0.6667, 0.6667, 0.4823], ["C", 0.8333, 0.0, 0.4823], ["C", 0.6667, 0.1667, 0.4823], ["C", 0.8333, 0.5, 0.4823], ["C", 0.0, 0.8333, 0.4823], ["C", 0.0, 0.3333, 0.4823], ["Si", 0.1667, 0.6667, 0.4404], ["Si", 0.3333, 0.0, 0.4404], ["Si", 0.1667, 0.1667, 0.4404], ["Si", 0.3333, 0.5, 0.4404], ["Si", 0.5, 0.8333, 0.4404], ["Si", 0.5, 0.3333, 0.4404], ["Si", 0.6667, 0.6667, 0.4404], ["Si", 0.8333, 0.0, 0.4404], ["Si", 0.6667, 0.1667, 0.4404], ["Si", 0.8333, 0.5, 0.4404], ["Si", 0.0, 0.8333, 0.4404], ["Si", 0.0, 0.3333, 0.4404], ["C", 1.0, 0.5, 0.4265], ["C", 0.1667, 0.8333, 0.4265], ["C", 0.0, 0.0, 0.4265], ["C", 0.1667, 0.3333, 0.4265], ["C", 0.3333, 0.6667, 0.4265], ["C", 0.3333, 0.1667, 0.4265], ["C", 0.5, 0.5, 0.4265], ["C", 0.6667, 0.8333, 0.4265], ["C", 0.5, 1.0, 0.4265], ["C", 0.6667, 0.3333, 0.4265], ["C", 0.8333, 0.6667, 0.4265], ["C", 0.8333, 0.1667, 0.4265], ["Si", 1.0, 0.5, 0.3845], ["Si", 0.1667, 0.8333, 0.3845], ["Si", 0.0, 0.0, 0.3845], ["Si", 0.1667, 0.3333, 0.3845], ["Si", 0.3333, 0.6667, 0.3845], ["Si", 0.3333, 0.1667, 0.3845], ["Si", 0.5, 0.5, 0.3845], ["Si", 0.6667, 0.8333, 0.3845], ["Si", 0.5, 1.0, 0.3845], ["Si", 0.6667, 0.3333, 0.3845], ["Si", 0.8333, 0.6667, 0.3845], ["Si", 0.8333, 0.1667, 0.3845], ["C", 0.1667, 0.6667, 0.3705], ["C", 0.3333, 0.0, 0.3705], ["C", 0.1667, 0.1667, 0.3705], ["C", 0.3333, 0.5, 0.3705], ["C", 0.5, 0.8333, 0.3705], ["C", 0.5, 0.3333, 0.3705], ["C", 0.6667, 0.6667, 0.3705], ["C", 0.8333, 0.0, 0.3705], ["C", 0.6667, 0.1667, 0.3705], ["C", 0.8333, 0.5, 0.3705], ["C", 0.0, 0.8333, 0.3705], ["C", 0.0, 0.3333, 0.3705], ["H", 0.1667, 0.6667, 0.3468], ["H", 0.3333, 0.0, 0.3468], ["H", 0.1667, 0.1667, 0.3468], ["H", 0.3333, 0.5, 0.3468], ["H", 0.5, 0.8333, 0.3468], ["H", 0.5, 0.3333, 0.3468], ["H", 0.6667, 0.6667, 0.3468], ["H", 0.8333, 0.0, 0.3468], ["H", 0.6667, 0.1667, 0.3468], ["H", 0.8333, 0.5, 0.3468], ["H", 0.0, 0.8333, 0.3468], ["H", 0.0, 0.3333, 0.3468], ["Si", 0.0012, 0.5014, 0.9978], ["Si", 0.1666, 0.8329, 0.9983], ["Si", 0.0008, 0.0032, 0.0], ["Si", 0.169, 0.3365, 0.998], ["Si", 0.3343, 0.6701, 0.9989], ["Si", 0.329, 0.1647, 0.9985], ["Si", 0.4965, 0.5008, 0.9993], ["Si", 0.6709, 0.8389, 0.9981], ["Si", 0.4963, 0.9981, 0.9997], ["Si", 0.6657, 0.3306, 0.0004], ["Si", 0.8339, 0.668, 0.0078], ["Si", 0.8383, 0.1672, 0.0002], ["C", 0.1652, 0.6666, 0.013], ["C", 0.3307, 0.9998, 0.0136], ["C", 0.1673, 0.1696, 0.0138], ["C", 0.3334, 0.5024, 0.0136], ["C", 0.5026, 0.8345, 0.0133], ["C", 0.4989, 0.3336, 0.0129], ["C", 0.6659, 0.6682, 0.013], ["C", 0.8338, 0.9994, 0.0144], ["C", 0.6669, 0.1656, 0.0138], ["C", 0.8339, 0.4998, 0.0133], ["C", 0.0008, 0.8343, 0.014], ["C", 0.0029, 0.3377, 0.0131], ["Si", 0.1667, 0.6663, 0.0551], ["Si", 0.3329, 0.0, 0.0554], ["Si", 0.1671, 0.1679, 0.0554], ["Si", 0.3326, 0.4998, 0.0554], ["Si", 0.5008, 0.8339, 0.0553], ["Si", 0.4986, 0.3324, 0.0553], ["Si", 0.6657, 0.6673, 0.0563], ["Si", 0.833, 0.0001, 0.0558], ["Si", 0.6661, 0.1658, 0.0556], ["Si", 0.834, 0.4992, 0.0564], ["Si", 0.0012, 0.8344, 0.0565], ["Si", 0.0015, 0.3347, 0.0552], ["C", 0.1667, 0.5, 0.0697], ["C", 0.3333, 0.8333, 0.0697], ["C", 0.1667, 1.0, 0.0697], ["C", 0.3333, 0.3333, 0.0697], ["C", 0.5, 0.6667, 0.0697], ["C", 0.5, 0.1667, 0.0697], ["C", 0.6667, 0.5, 0.0697], ["C", 0.8333, 0.8333, 0.0697], ["C", 0.6667, 1.0, 0.0697], ["C", 0.8333, 0.3333, 0.0697], ["C", 0.0, 0.6667, 0.0697], ["C", 0.0, 0.1667, 0.0697], ["Si", 0.1667, 0.5, 0.1117], ["Si", 0.3333, 0.8333, 0.1117], ["Si", 0.1667, 1.0, 0.1117], ["Si", 0.3333, 0.3333, 0.1117], ["Si", 0.5, 0.6667, 0.1117], ["Si", 0.5, 0.1667, 0.1117], ["Si", 0.6667, 0.5, 0.1117], ["Si", 0.8333, 0.8333, 0.1117], ["Si", 0.6667, 1.0, 0.1117], ["Si", 0.8333, 0.3333, 0.1117], ["Si", 0.0, 0.6667, 0.1117], ["Si", 0.0, 0.1667, 0.1117], ["C", 0.1667, 0.6667, 0.1257], ["C", 0.3333, 0.0, 0.1257], ["C", 0.1667, 0.1667, 0.1257], ["C", 0.3333, 0.5, 0.1257], ["C", 0.5, 0.8333, 0.1257], ["C", 0.5, 0.3333, 0.1257], ["C", 0.6667, 0.6667, 0.1257], ["C", 0.8333, 0.0, 0.1257], ["C", 0.6667, 0.1667, 0.1257], ["C", 0.8333, 0.5, 0.1257], ["C", 0.0, 0.8333, 0.1257], ["C", 0.0, 0.3333, 0.1257], ["Si", 0.1667, 0.6667, 0.1676], ["Si", 0.3333, 0.0, 0.1676], ["Si", 0.1667, 0.1667, 0.1676], ["Si", 0.3333, 0.5, 0.1676], ["Si", 0.5, 0.8333, 0.1676], ["Si", 0.5, 0.3333, 0.1676], ["Si", 0.6667, 0.6667, 0.1676], ["Si", 0.8333, 0.0, 0.1676], ["Si", 0.6667, 0.1667, 0.1676], ["Si", 0.8333, 0.5, 0.1676], ["Si", 0.0, 0.8333, 0.1676], ["Si", 0.0, 0.3333, 0.1676], ["C", 1.0, 0.5, 0.1814], ["C", 0.1667, 0.8333, 0.1814], ["C", 0.0, 0.0, 0.1814], ["C", 0.1667, 0.3333, 0.1814], ["C", 0.3333, 0.6667, 0.1814], ["C", 0.3333, 0.1667, 0.1814], ["C", 0.5, 0.5, 0.1814], ["C", 0.6667, 0.8333, 0.1814], ["C", 0.5, 1.0, 0.1814], ["C", 0.6667, 0.3333, 0.1814], ["C", 0.8333, 0.6667, 0.1814], ["C", 0.8333, 0.1667, 0.1814], ["Si", 1.0, 0.5, 0.2234], ["Si", 0.1667, 0.8333, 0.2234], ["Si", 0.0, 0.0, 0.2234], ["Si", 0.1667, 0.3333, 0.2234], ["Si", 0.3333, 0.6667, 0.2234], ["Si", 0.3333, 0.1667, 0.2234], ["Si", 0.5, 0.5, 0.2234], ["Si", 0.6667, 0.8333, 0.2234], ["Si", 0.5, 1.0, 0.2234], ["Si", 0.6667, 0.3333, 0.2234], ["Si", 0.8333, 0.6667, 0.2234], ["Si", 0.8333, 0.1667, 0.2234], ["C", 0.1667, 0.6667, 0.2374], ["C", 0.3333, 0.0, 0.2374], ["C", 0.1667, 0.1667, 0.2374], ["C", 0.3333, 0.5, 0.2374], ["C", 0.5, 0.8333, 0.2374], ["C", 0.5, 0.3333, 0.2374], ["C", 0.6667, 0.6667, 0.2374], ["C", 0.8333, 0.0, 0.2374], ["C", 0.6667, 0.1667, 0.2374], ["C", 0.8333, 0.5, 0.2374], ["C", 0.0, 0.8333, 0.2374], ["C", 0.0, 0.3333, 0.2374], ["H", 0.1667, 0.6667, 0.2612], ["H", 0.3333, 0.0, 0.2612], ["H", 0.1667, 0.1667, 0.2612], ["H", 0.3333, 0.5, 0.2612], ["H", 0.5, 0.8333, 0.2612], ["H", 0.5, 0.3333, 0.2612], ["H", 0.6667, 0.6667, 0.2612], ["H", 0.8333, 0.0, 0.2612], ["H", 0.6667, 0.1667, 0.2612], ["H", 0.8333, 0.5, 0.2612], ["H", 0.0, 0.8333, 0.2612], ["H", 0.0, 0.3333, 0.2612], ["O", 0.3327, 0.6642, 0.6427], ["Si", 0.7899, 0.5277, 0.8807], ["O", 0.8372, 0.173, 0.6463], ["Ho", 0.0626, 0.4135, 0.7949], ["O", 0.1251, 0.3199, 0.7127], ["Ho", 0.0145, 0.3714, 0.6735], ["O", 0.6825, 0.9798, 0.9114], ["O", 0.0227, 0.7549, 0.7709], ["O", 0.6734, 0.3314, 0.9643], ["O", 0.2853, 0.4645, 0.7853], ["O", 0.7125, 0.7474, 0.7217], ["O", 0.0383, 0.1469, 0.869], ["Si", 0.6622, 0.8459, 0.7426], ["O", 0.3338, 0.7964, 0.8885], ["O", 0.185, 0.837, 0.6436], ["O", 0.1166, 0.1245, 0.7524], ["Si", 0.7259, 0.7038, 0.8321], ["Ho", 0.351, 0.0048, 0.6751], ["O", 0.3361, 0.3332, 0.9089], ["O", 0.419, 0.8515, 0.6888], ["O", 0.3348, 0.6756, 0.9633], ["Si", 0.0202, 0.182, 0.7343], ["O", 0.9381, 0.6534, 0.7212], ["O", 0.858, 0.2839, 0.8165], ["O", 0.7248, 0.0396, 0.8492], ["Si", 0.989, 0.6081, 0.7517], ["O", 0.1958, 0.0242, 0.899], ["O", 0.3369, 0.0504, 0.7937], ["Ho", 0.1371, 0.6315, 0.8669], ["O", 0.492, 0.1422, 0.9114], ["O", 0.535, 0.1859, 0.8343], ["O", 0.1739, 0.6006, 0.6912], ["O", 0.6693, 0.3322, 0.6474], ["O", 0.1329, 0.9381, 0.6973], ["Ho", 0.3029, 0.5293, 0.7347], ["O", 0.4969, 0.509, 0.9631], ["O", 0.3259, 0.1672, 0.9618], ["O", 0.1791, 0.343, 0.9616], ["Si", 0.6729, 0.327, 0.6835], ["O", 0.565, 0.3083, 0.7719], ["Ho", 0.6643, 0.0012, 0.6752], ["Si", 0.7021, 0.8462, 0.9257], ["O", 0.8325, 0.6692, 0.6464], ["O", 0.6815, 0.8361, 0.9619], ["O", 0.4199, 0.8927, 0.8217], ["O", 0.9961, 0.518, 0.6434], ["Si", 0.142, 0.259, 0.8429], ["O", 0.1237, 0.4017, 0.8492], ["Ho", 0.1313, 0.1484, 0.9319], ["Si", 0.9735, 0.4828, 0.9254], ["Ho", 0.719, 0.3802, 0.8112], ["O", 0.9226, 0.2228, 0.756], ["O", 0.8597, 0.3246, 0.9116], ["Si", 0.4837, 0.0587, 0.8089], ["O", 0.7938, 0.907, 0.7666], ["O", 0.56, 0.709, 0.9098], ["O", 0.1605, 0.8317, 0.9629], ["Ho", 0.0182, 0.6965, 0.6741], ["O", 0.5557, 0.1694, 0.6985], ["O", 0.6172, 0.0848, 0.7866], ["O", 0.0062, 0.0022, 0.9649], ["O", 0.3174, 0.1536, 0.6459], ["Ho", 0.3988, 0.21, 0.8751], ["O", 0.9828, 0.5004, 0.9612], ["O", 0.8542, 0.461, 0.8561], ["O", 0.4893, 0.4862, 0.6434], ["O", 0.9383, 0.0563, 0.7088], ["Ho", 0.9721, 0.8844, 0.7354], ["O", 0.8183, 0.3322, 0.6981], ["Ho", 0.6975, 0.2008, 0.7442], ["O", 0.5726, 0.7077, 0.8369], ["O", 0.4191, 0.4141, 0.7431], ["Ho", 0.6433, 0.5094, 0.7471], ["Ho", 0.3116, 0.9282, 0.9274], ["O", 0.9891, 0.9907, 0.6439], ["Ho", 0.5171, 0.3501, 0.9363], ["O", 0.7004, 0.5845, 0.8068], ["Ho", 0.9832, 0.9062, 0.8736], ["Ho", 0.8217, 0.0517, 0.8056], ["Ho", 0.322, 0.2621, 0.7813], ["Ho", 0.1302, 0.133, 0.6741], ["O", 0.6596, 0.9812, 0.7259], ["O", 0.063, 0.1987, 0.8103], ["O", 0.5048, 0.7354, 0.7583], ["Si", 0.339, 0.6857, 0.6779], ["O", 0.4285, 0.6169, 0.6936], ["O", 0.8478, 0.1644, 0.965], ["O", 0.5149, 0.0158, 0.6429], ["O", 0.1859, 0.6346, 0.8168], ["O", 0.3001, 0.2748, 0.8377], ["O", 0.6608, 0.8315, 0.6465], ["Ho", 0.8759, 0.2489, 0.8657], ["Ho", 0.5502, 0.8589, 0.8726], ["O", 0.1213, 0.5747, 0.7539], ["O", 0.4879, 0.9951, 0.9637], ["Ho", 0.4102, 0.682, 0.8037], ["O", 0.6284, 0.4164, 0.891], ["O", 0.0909, 0.7993, 0.8512], ["Ho", 0.6799, 0.1493, 0.9378], ["O", 0.1289, 0.525, 0.9111], ["O", 0.7821, 0.663, 0.8639], ["O", 0.8558, 0.8766, 0.9127], ["O", 0.9197, 0.5892, 0.9069], ["Ho", 0.1732, 0.8294, 0.8084], ["O", 0.8557, 0.8706, 0.8282], ["Ho", 0.3395, 0.5389, 0.9302], ["O", 0.6554, 0.4564, 0.6985], ["O", 0.1535, 0.3199, 0.6454], ["O", 0.8465, 0.4623, 0.7653], ["Ho", 0.6315, 0.6325, 0.6735]]}, "structure_after_r2scan": {"lattice_angstrom": [[9.228, 5.328, 0.0], [-9.228, 5.328, 0.0], [0.0, 0.0, 45.075]], "sites_fractional": [["Si", 0.9979, 0.5022, 0.6076], ["Si", 0.1683, 0.8319, 0.6078], ["Si", 0.9956, 0.9957, 0.6079], ["Si", 0.1645, 0.3302, 0.6086], ["Si", 0.3324, 0.6643, 0.6071], ["Si", 0.3297, 0.1633, 0.609], ["Si", 0.496, 0.4947, 0.6082], ["Si", 0.6643, 0.8315, 0.6088], ["Si", 0.5011, 0.0011, 0.6067], ["Si", 0.6654, 0.3313, 0.6097], ["Si", 0.8328, 0.6662, 0.6095], ["Si", 0.8337, 0.1668, 0.6092], ["C", 0.1663, 0.6655, 0.5937], ["C", 0.3328, 0.9995, 0.5941], ["C", 0.1644, 0.1643, 0.5945], ["C", 0.3308, 0.4967, 0.5942], ["C", 0.4993, 0.8322, 0.5941], ["C", 0.4984, 0.3289, 0.5951], ["C", 0.6656, 0.6653, 0.5952], ["C", 0.8303, 0.9987, 0.5946], ["C", 0.6687, 0.1684, 0.5944], ["C", 0.8297, 0.4988, 0.5949], ["C", 0.9995, 0.8306, 0.5946], ["C", 0.9992, 0.3339, 0.595], ["Si", 0.1665, 0.6664, 0.552], ["Si", 0.333, 0.0001, 0.5522], ["Si", 0.1665, 0.1664, 0.5524], ["Si", 0.3325, 0.4989, 0.5523], ["Si", 0.5002, 0.8331, 0.5521], ["Si", 0.4997, 0.332, 0.5527], ["Si", 0.6668, 0.6667, 0.5527], ["Si", 0.8324, 0.9998, 0.5525], ["Si", 0.6675, 0.1676, 0.5524], ["Si", 0.8321, 0.4996, 0.5526], ["Si", 0.9997, 0.8325, 0.5525], ["Si", 0.9997, 0.3333, 0.5526], ["C", 0.1667, 0.5, 0.5383], ["C", 0.3333, 0.8333, 0.5383], ["C", 0.1667, 1.0, 0.5383], ["C", 0.3333, 0.3333, 0.5383], ["C", 0.5, 0.6667, 0.5383], ["C", 0.5, 0.1667, 0.5383], ["C", 0.6667, 0.5, 0.5383], ["C", 0.8333, 0.8333, 0.5383], ["C", 0.6667, 1.0, 0.5383], ["C", 0.8333, 0.3333, 0.5383], ["C", 0.0, 0.6667, 0.5383], ["C", 0.0, 0.1667, 0.5383], ["Si", 0.1667, 0.5, 0.4963], ["Si", 0.3333, 0.8333, 0.4963], ["Si", 0.1667, 1.0, 0.4963], ["Si", 0.3333, 0.3333, 0.4963], ["Si", 0.5, 0.6667, 0.4963], ["Si", 0.5, 0.1667, 0.4963], ["Si", 0.6667, 0.5, 0.4963], ["Si", 0.8333, 0.8333, 0.4963], ["Si", 0.6667, 1.0, 0.4963], ["Si", 0.8333, 0.3333, 0.4963], ["Si", 0.0, 0.6667, 0.4963], ["Si", 0.0, 0.1667, 0.4963], ["C", 0.1667, 0.6667, 0.4823], ["C", 0.3333, 0.0, 0.4823], ["C", 0.1667, 0.1667, 0.4823], ["C", 0.3333, 0.5, 0.4823], ["C", 0.5, 0.8333, 0.4823], ["C", 0.5, 0.3333, 0.4823], ["C", 0.6667, 0.6667, 0.4823], ["C", 0.8333, 0.0, 0.4823], ["C", 0.6667, 0.1667, 0.4823], ["C", 0.8333, 0.5, 0.4823], ["C", 0.0, 0.8333, 0.4823], ["C", 0.0, 0.3333, 0.4823], ["Si", 0.1667, 0.6667, 0.4404], ["Si", 0.3333, 0.0, 0.4404], ["Si", 0.1667, 0.1667, 0.4404], ["Si", 0.3333, 0.5, 0.4404], ["Si", 0.5, 0.8333, 0.4404], ["Si", 0.5, 0.3333, 0.4404], ["Si", 0.6667, 0.6667, 0.4404], ["Si", 0.8333, 0.0, 0.4404], ["Si", 0.6667, 0.1667, 0.4404], ["Si", 0.8333, 0.5, 0.4404], ["Si", 0.0, 0.8333, 0.4404], ["Si", 0.0, 0.3333, 0.4404], ["C", 1.0, 0.5, 0.4265], ["C", 0.1667, 0.8333, 0.4265], ["C", 0.0, 0.0, 0.4265], ["C", 0.1667, 0.3333, 0.4265], ["C", 0.3333, 0.6667, 0.4265], ["C", 0.3333, 0.1667, 0.4265], ["C", 0.5, 0.5, 0.4265], ["C", 0.6667, 0.8333, 0.4265], ["C", 0.5, 1.0, 0.4265], ["C", 0.6667, 0.3333, 0.4265], ["C", 0.8333, 0.6667, 0.4265], ["C", 0.8333, 0.1667, 0.4265], ["Si", 1.0, 0.5, 0.3845], ["Si", 0.1667, 0.8333, 0.3845], ["Si", 0.0, 0.0, 0.3845], ["Si", 0.1667, 0.3333, 0.3845], ["Si", 0.3333, 0.6667, 0.3845], ["Si", 0.3333, 0.1667, 0.3845], ["Si", 0.5, 0.5, 0.3845], ["Si", 0.6667, 0.8333, 0.3845], ["Si", 0.5, 1.0, 0.3845], ["Si", 0.6667, 0.3333, 0.3845], ["Si", 0.8333, 0.6667, 0.3845], ["Si", 0.8333, 0.1667, 0.3845], ["C", 0.1667, 0.6667, 0.3705], ["C", 0.3333, 0.0, 0.3705], ["C", 0.1667, 0.1667, 0.3705], ["C", 0.3333, 0.5, 0.3705], ["C", 0.5, 0.8333, 0.3705], ["C", 0.5, 0.3333, 0.3705], ["C", 0.6667, 0.6667, 0.3705], ["C", 0.8333, 0.0, 0.3705], ["C", 0.6667, 0.1667, 0.3705], ["C", 0.8333, 0.5, 0.3705], ["C", 0.0, 0.8333, 0.3705], ["C", 0.0, 0.3333, 0.3705], ["H", 0.1667, 0.6667, 0.3468], ["H", 0.3333, 0.0, 0.3468], ["H", 0.1667, 0.1667, 0.3468], ["H", 0.3333, 0.5, 0.3468], ["H", 0.5, 0.8333, 0.3468], ["H", 0.5, 0.3333, 0.3468], ["H", 0.6667, 0.6667, 0.3468], ["H", 0.8333, 0.0, 0.3468], ["H", 0.6667, 0.1667, 0.3468], ["H", 0.8333, 0.5, 0.3468], ["H", 0.0, 0.8333, 0.3468], ["H", 0.0, 0.3333, 0.3468], ["Si", 0.0017, 0.5015, 0.998], ["Si", 0.1677, 0.8334, 0.998], ["Si", 0.0008, 0.0025, 0.9998], ["Si", 0.1697, 0.3365, 0.998], ["Si", 0.3348, 0.6697, 0.9989], ["Si", 0.3309, 0.1652, 0.9987], ["Si", 0.4978, 0.5015, 0.9994], ["Si", 0.6714, 0.8385, 0.9981], ["Si", 0.4977, 0.9987, 0.9995], ["Si", 0.6671, 0.3311, 0.0004], ["Si", 0.8349, 0.6687, 0.0073], ["Si", 0.8382, 0.1668, 0.0002], ["C", 0.166, 0.6669, 0.0128], ["C", 0.3321, 0.0002, 0.0134], ["C", 0.168, 0.1694, 0.0135], ["C", 0.334, 0.5023, 0.0135], ["C", 0.5032, 0.8347, 0.013], ["C", 0.5, 0.3341, 0.0128], ["C", 0.6667, 0.6685, 0.013], ["C", 0.8343, 0.9992, 0.0143], ["C", 0.6676, 0.1658, 0.0138], ["C", 0.8347, 0.5003, 0.0133], ["C", 0.002, 0.8347, 0.0138], ["C", 0.0032, 0.3373, 0.0129], ["Si", 0.1667, 0.6663, 0.055], ["Si", 0.3331, 0.9999, 0.0553], ["Si", 0.167, 0.1678, 0.0553], ["Si", 0.3327, 0.4997, 0.0553], ["Si", 0.501, 0.834, 0.0551], ["Si", 0.4988, 0.3325, 0.0552], ["Si", 0.6659, 0.6673, 0.0562], ["Si", 0.833, 0.9999, 0.0556], ["Si", 0.6661, 0.1657, 0.0555], ["Si", 0.834, 0.4995, 0.0564], ["Si", 0.0011, 0.8341, 0.0563], ["Si", 0.0016, 0.3346, 0.0551], ["C", 0.1667, 0.5, 0.0697], ["C", 0.3333, 0.8333, 0.0697], ["C", 0.1667, 1.0, 0.0697], ["C", 0.3333, 0.3333, 0.0697], ["C", 0.5, 0.6667, 0.0697], ["C", 0.5, 0.1667, 0.0697], ["C", 0.6667, 0.5, 0.0697], ["C", 0.8333, 0.8333, 0.0697], ["C", 0.6667, 1.0, 0.0697], ["C", 0.8333, 0.3333, 0.0697], ["C", 0.0, 0.6667, 0.0697], ["C", 0.0, 0.1667, 0.0697], ["Si", 0.1667, 0.5, 0.1117], ["Si", 0.3333, 0.8333, 0.1117], ["Si", 0.1667, 1.0, 0.1117], ["Si", 0.3333, 0.3333, 0.1117], ["Si", 0.5, 0.6667, 0.1117], ["Si", 0.5, 0.1667, 0.1117], ["Si", 0.6667, 0.5, 0.1117], ["Si", 0.8333, 0.8333, 0.1117], ["Si", 0.6667, 1.0, 0.1117], ["Si", 0.8333, 0.3333, 0.1117], ["Si", 0.0, 0.6667, 0.1117], ["Si", 0.0, 0.1667, 0.1117], ["C", 0.1667, 0.6667, 0.1257], ["C", 0.3333, 0.0, 0.1257], ["C", 0.1667, 0.1667, 0.1257], ["C", 0.3333, 0.5, 0.1257], ["C", 0.5, 0.8333, 0.1257], ["C", 0.5, 0.3333, 0.1257], ["C", 0.6667, 0.6667, 0.1257], ["C", 0.8333, 0.0, 0.1257], ["C", 0.6667, 0.1667, 0.1257], ["C", 0.8333, 0.5, 0.1257], ["C", 0.0, 0.8333, 0.1257], ["C", 0.0, 0.3333, 0.1257], ["Si", 0.1667, 0.6667, 0.1676], ["Si", 0.3333, 0.0, 0.1676], ["Si", 0.1667, 0.1667, 0.1676], ["Si", 0.3333, 0.5, 0.1676], ["Si", 0.5, 0.8333, 0.1676], ["Si", 0.5, 0.3333, 0.1676], ["Si", 0.6667, 0.6667, 0.1676], ["Si", 0.8333, 0.0, 0.1676], ["Si", 0.6667, 0.1667, 0.1676], ["Si", 0.8333, 0.5, 0.1676], ["Si", 0.0, 0.8333, 0.1676], ["Si", 0.0, 0.3333, 0.1676], ["C", 1.0, 0.5, 0.1814], ["C", 0.1667, 0.8333, 0.1814], ["C", 0.0, 0.0, 0.1814], ["C", 0.1667, 0.3333, 0.1814], ["C", 0.3333, 0.6667, 0.1814], ["C", 0.3333, 0.1667, 0.1814], ["C", 0.5, 0.5, 0.1814], ["C", 0.6667, 0.8333, 0.1814], ["C", 0.5, 1.0, 0.1814], ["C", 0.6667, 0.3333, 0.1814], ["C", 0.8333, 0.6667, 0.1814], ["C", 0.8333, 0.1667, 0.1814], ["Si", 1.0, 0.5, 0.2234], ["Si", 0.1667, 0.8333, 0.2234], ["Si", 0.0, 0.0, 0.2234], ["Si", 0.1667, 0.3333, 0.2234], ["Si", 0.3333, 0.6667, 0.2234], ["Si", 0.3333, 0.1667, 0.2234], ["Si", 0.5, 0.5, 0.2234], ["Si", 0.6667, 0.8333, 0.2234], ["Si", 0.5, 1.0, 0.2234], ["Si", 0.6667, 0.3333, 0.2234], ["Si", 0.8333, 0.6667, 0.2234], ["Si", 0.8333, 0.1667, 0.2234], ["C", 0.1667, 0.6667, 0.2374], ["C", 0.3333, 0.0, 0.2374], ["C", 0.1667, 0.1667, 0.2374], ["C", 0.3333, 0.5, 0.2374], ["C", 0.5, 0.8333, 0.2374], ["C", 0.5, 0.3333, 0.2374], ["C", 0.6667, 0.6667, 0.2374], ["C", 0.8333, 0.0, 0.2374], ["C", 0.6667, 0.1667, 0.2374], ["C", 0.8333, 0.5, 0.2374], ["C", 0.0, 0.8333, 0.2374], ["C", 0.0, 0.3333, 0.2374], ["H", 0.1667, 0.6667, 0.2612], ["H", 0.3333, 0.0, 0.2612], ["H", 0.1667, 0.1667, 0.2612], ["H", 0.3333, 0.5, 0.2612], ["H", 0.5, 0.8333, 0.2612], ["H", 0.5, 0.3333, 0.2612], ["H", 0.6667, 0.6667, 0.2612], ["H", 0.8333, 0.0, 0.2612], ["H", 0.6667, 0.1667, 0.2612], ["H", 0.8333, 0.5, 0.2612], ["H", 0.0, 0.8333, 0.2612], ["H", 0.0, 0.3333, 0.2612], ["O", 0.3339, 0.6606, 0.6431], ["Si", 0.7964, 0.531, 0.8809], ["O", 0.8359, 0.1706, 0.6463], ["Ho", 0.078, 0.4369, 0.7971], ["O", 0.139, 0.3286, 0.7131], ["Ho", 0.0171, 0.3704, 0.6736], ["O", 0.6796, 0.9799, 0.9115], ["O", 0.1076, 0.8205, 0.7662], ["O", 0.675, 0.3315, 0.9642], ["O", 0.2962, 0.4736, 0.7871], ["O", 0.7284, 0.7467, 0.7212], ["O", 0.0363, 0.1472, 0.8684], ["Si", 0.6755, 0.8438, 0.7417], ["O", 0.3381, 0.8043, 0.8888], ["O", 0.1772, 0.8298, 0.6444], ["O", 0.1225, 0.1323, 0.7535], ["Si", 0.7314, 0.7077, 0.832], ["Ho", 0.3471, 0.999, 0.6749], ["O", 0.3434, 0.3351, 0.9088], ["O", 0.4163, 0.8486, 0.6886], ["O", 0.3361, 0.6735, 0.9632], ["Si", 0.0305, 0.1902, 0.7342], ["O", 0.9437, 0.6473, 0.7277], ["O", 0.8709, 0.2863, 0.8165], ["O", 0.7299, 0.0417, 0.8487], ["Si", 0.0426, 0.6494, 0.7561], ["O", 0.2015, 0.0296, 0.8989], ["O", 0.3624, 0.0762, 0.7957], ["Ho", 0.1432, 0.6378, 0.8678], ["O", 0.4952, 0.1461, 0.9118], ["O", 0.5659, 0.2079, 0.8339], ["O", 0.17, 0.5991, 0.6904], ["O", 0.668, 0.3292, 0.647], ["O", 0.1292, 0.9318, 0.6967], ["Ho", 0.3198, 0.5267, 0.7367], ["O", 0.4986, 0.5086, 0.9631], ["O", 0.3301, 0.1694, 0.9617], ["O", 0.1826, 0.3429, 0.9615], ["Si", 0.6732, 0.3244, 0.683], ["O", 0.6739, 0.3453, 0.7644], ["Ho", 0.6585, 0.9975, 0.6735], ["Si", 0.7001, 0.846, 0.9255], ["O", 0.8349, 0.6674, 0.6468], ["O", 0.682, 0.8349, 0.9616], ["O", 0.4352, 0.9086, 0.8234], ["O", 0.9945, 0.5137, 0.644], ["Si", 0.1448, 0.2635, 0.8438], ["O", 0.1238, 0.4043, 0.8498], ["Ho", 0.1429, 0.1501, 0.9333], ["Si", 0.9778, 0.4842, 0.9256], ["Ho", 0.7519, 0.4043, 0.8107], ["O", 0.9306, 0.2317, 0.755], ["O", 0.864, 0.3262, 0.9115], ["Si", 0.5069, 0.0748, 0.8098], ["O", 0.8068, 0.9158, 0.7657], ["O", 0.557, 0.7096, 0.9096], ["O", 0.1651, 0.8353, 0.9625], ["Ho", 0.0155, 0.6892, 0.6758], ["O", 0.5567, 0.1647, 0.6973], ["O", 0.6263, 0.0792, 0.7859], ["O", 0.0074, 0.0019, 0.9646], ["O", 0.3161, 0.1493, 0.6459], ["Ho", 0.4078, 0.2184, 0.876], ["O", 0.9842, 0.5004, 0.9612], ["O", 0.8663, 0.4678, 0.8568], ["O", 0.4915, 0.4865, 0.6437], ["O", 0.9525, 0.0638, 0.7089], ["Ho", 0.988, 0.8941, 0.7358], ["O", 0.8201, 0.3323, 0.6975], ["Ho", 0.706, 0.1868, 0.7418], ["O", 0.58, 0.7148, 0.8374], ["O", 0.4317, 0.4036, 0.7487], ["Ho", 0.6582, 0.515, 0.7451], ["Ho", 0.3171, 0.9324, 0.9275], ["O", 0.9865, 0.9891, 0.6437], ["Ho", 0.5218, 0.3526, 0.9367], ["O", 0.701, 0.588, 0.8065], ["Ho", 0.9872, 0.9105, 0.8737], ["Ho", 0.832, 0.06, 0.8054], ["Ho", 0.3002, 0.2599, 0.7859], ["Ho", 0.1301, 0.1303, 0.673], ["O", 0.6637, 0.969, 0.7232], ["O", 0.0775, 0.2072, 0.8099], ["O", 0.521, 0.7306, 0.7579], ["Si", 0.3372, 0.6817, 0.6784], ["O", 0.4302, 0.6155, 0.6943], ["O", 0.8456, 0.1631, 0.965], ["O", 0.5091, 0.0109, 0.6427], ["O", 0.2148, 0.6514, 0.8199], ["O", 0.3034, 0.2793, 0.8394], ["O", 0.6591, 0.8296, 0.6461], ["Ho", 0.8769, 0.2516, 0.8653], ["Ho", 0.5528, 0.8631, 0.8723], ["O", 0.164, 0.5989, 0.754], ["O", 0.4917, 0.9984, 0.9633], ["Ho", 0.4277, 0.695, 0.8032], ["O", 0.6355, 0.4192, 0.8917], ["O", 0.0975, 0.8056, 0.8517], ["Ho", 0.6833, 0.1523, 0.9376], ["O", 0.134, 0.5281, 0.9113], ["O", 0.788, 0.6648, 0.8636], ["O", 0.8519, 0.8742, 0.9117], ["O", 0.9249, 0.5925, 0.9074], ["Ho", 0.2004, 0.8455, 0.8106], ["O", 0.8616, 0.8746, 0.8282], ["Ho", 0.3422, 0.5392, 0.9307], ["O", 0.6583, 0.4576, 0.6973], ["O", 0.1521, 0.3169, 0.6454], ["O", 0.9507, 0.5537, 0.7851], ["Ho", 0.6353, 0.6351, 0.6726]]}, "definitions": "The barrier for holes is the channel's valence edge less the insulator's, and that for electrons is the insulator's conduction edge less the channel's. By our own rule, the glass's valence edge passes over one filled level for every 20 anions, which in oxides usually puts it 0.2 to 0.7 eV under the highest, and with nitrogen can put it further. Its conduction edge passes over up to as many empty levels that are spread over fewer than ten atoms.", "run_times": ["r²SCAN and HSE06 on the channel's crystal in our DFT code (8 atoms): 8 s on 16 vCPUs (Intel Xeon).", "melt, quench and vibrations of the glass with PET-MAD, 6 runs (106 atoms): 1,112 to 1,254 s each on 4 vCPUs (Intel Xeon).", "r²SCAN relaxation of the glass in our DFT code, 6 runs (106 atoms): 149 to 570 s each on 16 vCPUs (Intel Xeon).", "levels of the glass in our DFT code, once with HSE06 and twice with dielectric-dependent PBE0, 6 runs (106 atoms): 219 to 555 s each on 16 vCPUs (AMD EPYC, Intel Xeon).", "melt and quench of the insulator on the channel with PET-MAD, 10 runs (278 atoms): 592 to 1,473 s each on 16 vCPUs (AMD EPYC, Intel Xeon).", "r²SCAN relaxation of the stack in our DFT code, 10 runs (374 atoms): 213 to 825 s each on 16 vCPUs (AMD EPYC, Intel Xeon)."]}